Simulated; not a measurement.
{"formula": "RbTiICl4", "space_group": "C2/m", "property": "Bader charges", "method": {"name": "r²SCAN+rVV10, with Bader's analysis of the density", "program": "our DFT code", "known_error": "In our tests on over 100 crystals, our DFT code's and VASP's mean charges of an element differed by 0.01 e in the median, and by about 0.3 e at most, in perchlorates, where our DFT code's match a calculation with all the electrons."}, "notes": ["Sites are numbered by element in the order of the structure's list, and are given only where an element's atoms differ by 0.05 e or more.", "A Bader charge is not an oxidation state: in a salt it's usually smaller, and in an alloy it also counts how the atoms share the space.", "Our own script averages the atoms' charges, and gives any maximum of the density on a bond between two like atoms of a non-metal or metalloid to those atoms.", "The values leave out spin–orbit coupling.", "The remaining notes are on the crystal's structure and ground state.", "The gap of a halide in r²SCAN+rVV10 is typically 25 to 35% too narrow, by our tests.", "With spin–orbit coupling a gap in r²SCAN+rVV10 is usually too narrow, so it needn't be nearer the real one than the gap without."], "values": {"mean_charges_e": {"Rb": 0.87, "Ti": 2.02, "I": -0.57, "Cl": -0.58}, "charges_of_unlike_sites_e": {"Cl1": -0.63, "Cl2": -0.58, "Cl3": -0.55}, "mean_basin_volumes_Å3": {"Rb": 29.0, "Ti": 9.3, "I": 52.4, "Cl": 33.3}}, "structure": {"cell": {"a": 15.03, "b": 7.321, "c": 9.674, "beta": 113.36}, "sites": [["Rb", "4i", 0.175, 0, 0.2522], ["Ti", "4i", 0.1755, 0, 0.773], ["I", "4i", 0.3258, 0, 0.6677], ["Cl", "4i", 0.0611, 0, 0.8774], ["Cl", "4i", 0.2941, 0, 1.0043], ["Cl", "8j", 0.1171, 0.2541, 0.6449]], "relaxed_in": "r²SCAN+rVV10", "starting_structure": "a calculated one from the Alexandria database"}, "ground_state": {"method": "r²SCAN+rVV10", "program": "our DFT code", "energy_above_hull_meV_per_atom": 78, "magnetic_order": "none"}, "notes_on_the_results": {"notes": ["The basins leave out 8% of the cell, where the density is under 0.001 electrons per bohr³."]}, "run_times": {"this_property": ["Our DFT code, r²SCAN+rVV10 single point with Bader charges (14 atoms, 100 k-points): 19 s on 16 vCPUs (Intel Xeon)."]}}